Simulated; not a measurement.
{"material": "amorphous Ga₀.₉Ba₀.₁O₁.₄₅ on 4H-SiC", "family": "amorphous insulators on GaN and silicon carbide", "design": {"channel": "4H-SiC", "host": "Ga", "guest": "Ba", "share": 0.1, "nitrogen": 0}, "what": "band alignment of amorphous Ga₀.₉Ba₀.₁O₁.₄₅ on 4H-SiC(0001)", "method": "The line-up is the mean of 10 stacks in r²SCAN, and the insulator's edges are the median of 6 vibrating cells in dielectric-dependent PBE0. All were quenched with the learned potential PET-MAD. The channel's edges are HSE06's, with spin–orbit coupling. The code is our DFT code, but for the channel's lattice and spin–orbit shift and the permittivity, which are VASP's. The interfaces are abrupt, with no interlayer. A stack has a gap if r²SCAN gives it over 0.3 eV at its one k-point. The others are averaged in, and the barriers are unsound if they are the majority. The optical permittivity is from r²SCAN in VASP.", "check_against_measurements": {"summary": "Barriers for holes were compared with 18 photoemission values from three groups, mostly of simple oxides on GaN. A change of insulator within one group's values was 0.63 eV off, against 1.03 eV for predicting no change, but among the metal oxides alone it was hardly better than predicting no change. Barriers for electrons failed the same check (1.6 eV off, no better than no change), and oxynitrides, the interface's own dipole and the other properties are unchecked.", "properties": {"barrier for holes": {"bar": "missed, with an error in a change of 0.63 eV, where 0.5 was allowed and predicting no change gives 1.03", "least_change_taken_as_resolved": "0.65 eV"}}, "failed": {"barrier for electrons": "an error in a change of 1.63 eV, against a bar of 0.50 and 1.60 for predicting no change"}}, "known_limit": "Against 12 measured cases on GaN and SiC, ten of this method's conduction edges were within about 0.8 eV, as often high as low. MgO's was about 3 eV too low, and that of an oxide of Al and Ti 1.5 eV too high. So a change in the barrier for electrons between insulators was no better than predicting none.", "caveats": ["By our own rule, a cell is partly crystallised if its cations' strongest Bragg peak is over half a perfect crystal's. Glassy ones have 0.15 to 0.4 of it, and some lie between.", "The hybrid's gaps of these glasses can miss those of real films by about 2 eV either way. Silica's is 9.9 eV against a measured 8.9 (Afanas'ev and Stesmans, 2000), and MgO's barriers on GaN are 2.3 eV for holes and 0.1 for electrons, against a measured 1.2 and 2.8 (Supardan and colleagues, 2019)."], "percent_of_stacks_with_a_gap": 100.0, "channel_gap_ev": 3.137, "values": {"electron_barrier_ev": -0.601, "hole_barrier_ev": 2.56, "insulator_gap_ev": 5.096, "density_g_cm3": 4.756, "optical_permittivity": 3.195}, "standard_errors_of_sampling": {"electron_barrier_ev": 0.101, "hole_barrier_ev": 0.114, "insulator_gap_ev": 0.1, "density_g_cm3": 0.045, "optical_permittivity": 0.034}, "partly_crystallised_but_counted_with_the_rest": {"stacks": "0 of 10", "cells_of_the_glass": "0 of 6"}, "definitions": "The barrier for holes is the channel's valence edge less the insulator's, and that for electrons is the insulator's conduction edge less the channel's. By our own rule, the glass's valence edge passes over one filled level for every 20 anions, which in oxides usually puts it 0.2 to 0.7 eV under the highest, and with nitrogen can put it further. Its conduction edge passes over up to as many empty levels that are spread over fewer than ten atoms.", "run_times": ["r²SCAN and HSE06 on the channel's crystal in our DFT code (8 atoms): 8 s on 16 vCPUs (Intel Xeon).", "melt, quench and vibrations of the glass with PET-MAD, 6 runs (120 atoms): 2,354 to 5,674 s each on 4 vCPUs (AMD EPYC).", "r²SCAN relaxation of the glass in our DFT code, 6 runs (120 atoms): 189 to 920 s each on 16 vCPUs (AMD EPYC, Intel Xeon).", "levels of the glass in our DFT code, once with HSE06 and twice with dielectric-dependent PBE0, 6 runs (120 atoms): 683 to 1,660 s each on 16 vCPUs (Intel Xeon).", "melt and quench of the insulator on the channel with PET-MAD, 10 runs (295 atoms): 1,328 to 2,209 s each on 16 vCPUs (AMD EPYC).", "r²SCAN relaxation of the stack in our DFT code, 10 runs (391 atoms): 235 to 447 s each on 16 vCPUs (Intel Xeon)."]}